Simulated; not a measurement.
{"formula": "Hf2Co2Zn3", "space_group": "C2/m", "property": "orbital make-up of the electronic states", "method": {"name": "r²SCAN, with Löwdin's projections of the states", "program": "our DFT code", "known_error": "In our tests on 61 crystals, our DFT code and VASP agreed within 0.05 eV on a centre and 1 point on a share nine times in ten, but another choice of orbitals often changes a share by 10 to 60% of itself, and typically moves a centre by 0.1 eV, or by 0.3 for an early metal's d and 0.7 for a metal's p."}, "notes": ["Our DFT code projects the states on free atoms' orbitals, made orthogonal by Löwdin's method, and our own script averages over energy, so counts and shares are approximate.", "A shell's centre is the mean energy of the middle 80% of its filled states, over all its element's atoms, and its marks are the means around their 10% and 90% points. Its count includes its share of the bonds, so a formally empty shell has one too.", "In our tests against measurement (in arXiv:1505.05245 and arXiv:2007.11150), r²SCAN put the d states of Zn and Cd 1.6 to 3.2 eV too high.", "Energies are from the Fermi level, and states are counted down to −12 eV, or −17 for Hf 5d and Zn 3d. A shell may have gaps between its marks, so its centre is a mean and needn't be a level. Weight in a distant band can pull a mark far out, and the centre too.", "Densities of states are of both spins, and are converged to about 5%, except beside narrow peaks and in dips. Those at the Fermi level are averaged over about 0.1 eV, so beside a steep edge they take in its tail.", "The rest of the states lies in shells that aren't named, such as most elements' outer s, or in no orbital, as between the atoms. Most metals' empty p shells aren't projected on, so their neighbours' counts and shares take in part of that weight.", "These states are calculated without spin–orbit coupling, which would split Hf 5d.", "The remaining notes are on the crystal's structure and ground state.", "r²SCAN puts the magnetic metals Cr, Fe and Co too low in energy beside many of their compounds, so one that has been made can seem unstable, most of all where that element is among its competing phases.", "r²SCAN can give a metal moments that are too large, or that the real one lacks, and can choose the wrong order."], "structure": {"cell": {"a": 9.038, "b": 4.011, "c": 5.988, "beta": 103.36}, "sites": [["Hf", "4i", 0.3764, 0, 0.6434], ["Co", "4i", 0.0926, 0, 0.655], ["Zn", "2a", 0, 0, 0], ["Zn", "4i", 0.2965, 0, 0.1227]], "relaxed_in": "r²SCAN", "starting_structure": "a calculated one from the Alexandria database"}, "values": {"filled_shells": {"Hf 5d": {"electrons_per_atom": 3.4, "centre_eV": -2.4, "lower_mark_eV": -5.4, "upper_mark_eV": -0.5}, "Co 3d": {"electrons_per_atom": 7.9, "centre_eV": -2.24, "lower_mark_eV": -3.7, "upper_mark_eV": -0.9}, "Zn 3d": {"electrons_per_atom": 9.9, "centre_eV": -7.52, "lower_mark_eV": -8.0, "upper_mark_eV": -7.1}}, "states_at_the_fermi_level_per_eV_per_atom": 0.5, "mean_states_per_eV_per_atom_in_ranges_from_the_fermi_level": {"−1.5 to 0 eV": 0.74, "−0.3 to 0 eV": 0.49, "0 to 0.3 eV": 0.53, "0 to 1.5 eV": 0.68}, "shares_at_the_fermi_level_percent": {"Hf 5d": 43, "Co 3d": 32, "Zn 3d": 1, "the rest": 23}, "states_at_the_fermi_level_per_eV_per_atom_of_its_element": {"Hf 5d": 0.76, "Co 3d": 0.57, "Zn 3d": 0.013}}, "ground_state": {"method": "r²SCAN", "program": "our DFT code", "energy_above_hull_meV_per_atom": 66, "magnetic_order": "antiferromagnetic"}, "notes_on_the_results": {"notes": ["Within 1.5 eV of the Fermi level the density of states, per eV and atom and averaged over about 0.1 eV, is highest (0.98) at −1.15 eV. Within 1.5 eV of the Fermi level it is lowest (0.48) at −0.20 eV."]}, "run_times": {"this_property": ["Our DFT code, r²SCAN single point with density of states (14 atoms, 216 k-points, 1,408-point k-mesh for the density of states, spin-polarised): 2.3 min on 16 vCPUs (AMD EPYC)."]}}